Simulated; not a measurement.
{"formula": "LiBaGdS3", "space_group": "Cmcm", "property": "band gap", "method": {"name": "HSE06, without phonons or spin–orbit coupling", "program": "dft", "known_error": "In our tests on 150 semiconductors to which it gave 1 to 4 eV, HSE06 missed the measured gap by 0.3 eV on average, and was up to about 1 eV too narrow in ionic ones."}, "notes": ["Whether the gap is direct is judged in the zone of the magnetic cell, which is 4 times as large as the crystal's primitive cell and folds its bands.", "HSE06 with spin–orbit coupling isn't set up here for magnets.", "The remaining notes are on the crystal's structure and ground state.", "r²SCAN can choose the wrong magnetic order, or give one to a crystal that really has none."], "structure": {"cell": {"a": 4.123, "b": 13.523, "c": 10.394}, "sites": [["Li", "4c", 0, 0.4711, 0.25], ["Ba", "4c", 0, 0.7452, 0.25], ["Gd", "4a", 0, 0, 0], ["S", "4c", 0, 0.0669, 0.25], ["S", "8f", 0, 0.3693, 0.0632]], "relaxed_in": "r²SCAN", "starting_structure": "a calculated one from the Open Quantum Materials Database"}, "values": {"band_gap_eV": 2.77, "gap_type": "direct", "least_direct_gap_eV": 2.77, "band_gap_with_spin_orbit_eV": null}, "ground_state": {"method": "r²SCAN", "program": "dft", "energy_above_hull_meV_per_atom": 0, "band_gap_eV": 2.28, "magnetic_order": "antiferromagnetic"}, "notes_on_the_results": {"notes": ["The remaining notes are on the crystal's structure and ground state.", "The crystal's relaxation began in space group Pnma with 24 atoms in the primitive cell, and ended within 0.03 Å of the higher symmetry of space group Cmcm."]}, "run_times": {"this_property": ["HSE06 single point with band energies (48 atoms, 4 k-points, bands at 6 k-points, spin-polarised): 2.7 min on 32 vCPUs (Intel Xeon).", "PBEsol+U single point (48 atoms, 4 k-points, spin-polarised): 39 s on 4 vCPUs (Intel Xeon).", "HSE06 single point (48 atoms, 4 k-points, spin-polarised): 38 s on 32 vCPUs (Intel Xeon).", "Together these used 1.8 vCPU-hours."]}}